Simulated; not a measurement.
{"formula": "LiTl3O2", "space_group": "C2/m", "property": "relaxed structure and formation energy", "method": {"name": "r²SCAN+rVV10", "program": "our DFT code", "known_error": "On crystals of molecules or chains in our tests, it missed measured formation enthalpies by 0.07 eV per atom and volumes by 3% on average. Its competing phases and elements may have used any of our builds. Put on one zero, their energies agreed within 0.13 meV per atom in nine of ten, but about one magnetic run in fifty ended in another state."}, "notes": ["A learned potential took the relaxation's first steps, and DFT finished it. No distortion of lower symmetry was looked for, except any that an order of spins or orbitals brings, so the crystal may be unstable against one.", "The values with spin–orbit coupling rest on a further run, with no atom moved. All the others leave it out. In our tests on six compounds, our DFT code and VASP differed by 0.01 eV per atom on average in the coupling's effect on the formation energy.", "The hull is built from a list of measured and predicted phases of these elements, in the same method. Most of those were relaxed by a learned potential and then loosely by DFT, which in a few left the potential's cell as it was.", "Without spin–orbit coupling, which lowers free atoms of Tl, Pb, Bi and Po, the cohesive energy is too high.", "A label such as Tl1 counts that element's sites, in the structure's order.", "The formation energy is relative to bcc Li, hcp Tl and O₂ molecules.", "Our list of phases has no other structure of this formula, so none was compared."], "caution": "Some of these results are doubtful; see the notes after them.", "values": {"formation_energy_eV_per_atom": -0.989, "energy_above_hull_meV_per_atom": 22, "cohesive_energy_eV_per_atom": 3.39, "band_gap_eV": 0.95, "gap_is_direct": false, "least_direct_gap_eV": 1.16, "density_g_per_cm3": 9.3, "volume_Å3_per_atom": 19.4, "magnetic_order": "none", "formation_energy_with_spin_orbit_eV_per_atom": -0.936, "band_gap_with_spin_orbit_eV": 0.9, "least_direct_gap_with_spin_orbit_eV": 1.12, "dimensions_of_bonding": 1, "is_polar": false, "nearest_neighbours_Å": {"Li–O": 1.96, "Tl–O": 2.45}, "neighbours": {"Li": "4 O (2 at 1.96 and 2 at 2.02 Å) [LiO₄ tetrahedron]", "Tl1": "2 O at 2.46 Å (85° apart)", "Tl2": "3 O (2 at 2.50 and 1 at 2.52 Å) [TlO₃ trigonal pyramid]", "Tl3": "3 O (2 at 2.45 and 1 at 2.46 Å) [TlO₃ trigonal pyramid]", "O1": "2 Li at 1.96 Å (71° apart) and 4 Tl (2 at 2.45 and 2 at 2.50 Å) [OLi₂Tl₄ trigonal prism]", "O2": "2 Li at 2.02 Å (111° apart) and 4 Tl (3 at 2.46 and 1 at 2.52 Å)"}, "shortest_distances_of_other_pairs_Å": {"Li–Li": 2.27, "Li–Tl": 2.95, "Tl–Tl": 3.28}, "lowest_mixture_of_other_formulas": [{"formula": "Tl2O", "space_group": "R-3m", "share_of_atoms": 0.75, "formation_energy_eV_per_atom": -0.68, "structure_is_from": "the Materials Project"}, {"formula": "Li2O", "space_group": "Fm-3m", "share_of_atoms": 0.25, "formation_energy_eV_per_atom": -2.005, "structure_is_from": "the Materials Project"}], "energy_above_that_mixture_meV_per_atom": 22}, "structure": {"cell": {"a": 16.667, "b": 3.331, "c": 8.884, "beta": 109.25}, "sites": [["Li", "4i", 0.0426, 0, 0.1295], ["Tl", "4i", 0.1525, 0, 0.466], ["Tl", "4i", 0.3132, 0, 0.8913], ["Tl", "4i", 0.4367, 0, 0.2651], ["O", "4i", 0.0823, 0, 0.9456], ["O", "4i", 0.4166, 0, 0.7393]], "relaxed_in": "r²SCAN+rVV10", "before_relaxation": {"source": "a calculated one from the Alexandria database", "space_group": "C2/m", "cell": {"a": 17.759, "b": 3.414, "c": 9.142, "beta": 108.88}, "sites": [["Li", "4i", 0.0422, 0, 0.1294], ["Tl", "4i", 0.1508, 0, 0.4592], ["Tl", "4i", 0.3227, 0, 0.9027], ["Tl", "4i", 0.4429, 0, 0.2678], ["O", "4i", 0.0775, 0, 0.9416], ["O", "4i", 0.4164, 0, 0.7381]]}}, "notes_on_the_results": {"notes": ["Through its 4 O, Li shares edges with 1 Li and 5 Tl, and corners with 2 Li (Li–O–Li 111°) and 6 Tl. Through its 2 O, Tl1 shares an edge with 1 Li, and corners with 2 Li and 6 Tl (Tl–O–Tl 85 to 102°). Through their 3 O, Tl2 and Tl3 each share edges with 2 Li and 1 Tl, and corners with 2 Li and 7 Tl (Tl–O–Tl 84 to 150°).", "The strongest bonds, judged by their lengths, form chains, and the shortest contact between those is Tl–Tl at 3.52 Å.", "No moments survive from a start with parallel spins.", "The band gap is indirect, from a point near k = (0, 0.37, 0) to a point near k = (0.02, 0.45, 0.49). The least direct gap lies at a point near k = (0, 0.44, 0.49). Here k is in the reciprocal axes of the conventional cell.", "At its size, the gap in r²SCAN+rVV10 is typically 20 to 40% too narrow, by our tests, and can be under half the real one."]}, "run_times": {"relaxation_and_ground_state": ["The learned potential PET-MAD, first guess at the structure, which DFT may not use (12 atoms): 19 s on 4 vCPUs (AMD EPYC).", "Our DFT code, r²SCAN+rVV10 single point, 2 runs (12 atoms): 7 s (24 k-points) and 18 s (60 k-points, spin-polarised) on 4 vCPUs (Intel Xeon).", "Our DFT code, r²SCAN+rVV10 relaxation, 2 runs (12 atoms): 10 s (60 k-points, 8 steps) and 11 s (192 k-points, 2 steps) on 16 vCPUs (AMD EPYC).", "Our DFT code, r²SCAN+rVV10 single point with band energies, 5 runs (12 atoms, 60 k-points): from 5 s (bands at 51 k-points) to 9 s (bands at 113 k-points) on 16 vCPUs, summing to 31 s.", "Our DFT code, r²SCAN+rVV10+SOC single point with band energies (12 atoms, 24 k-points, bands at 13 k-points): 6 s on 16 vCPUs (AMD EPYC).", "Together these used 18 vCPU-minutes."]}}